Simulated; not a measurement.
{"material": "amorphous Al₇₈Mg₂₂ oxide", "family": "silicate glasses and oxynitrides", "design": {"base": "Al", "second": "Mg", "second_percent": 22, "third": null, "third_percent": 0, "fourth": null, "fourth_percent": 0, "nitrogen": 0}, "nominal_atomic_percent": {"Al": 32.64, "Mg": 9.21, "O": 58.16}, "method": "One cell of this glass, which learned potentials quenched from the melt and DFT then relaxed. One cell's values scatter about the glass's. Springs kept the hot anions from pairing. So fast a quench leaves more disorder than a real glass has, and the composition may really crystallise or unmix. VASP then calculated the cells in r²SCAN+rVV10 at one k-point, without spin. A cell counts as relaxed if no force is over 0.15 eV/Å. A learned potential proposes how the ions follow a strain or a field, and directions in which it slides are pinned. That can leave one cell's modulus a fifth too high. The moduli are Voigt's averages, an upper bound. Neighbours are counted within 1.32 times the cation's usual distance to its three nearest anions, and their means are over the cations. The mean bond length averages each kind of bond's median. The formation energy is from the elements' crystals and molecules, whose runs had their own cutoff and k-meshes, with no correction. The electrons' responses are plain r²SCAN's. The spectrum is of independent electrons on a finer mesh, with the empty bands raised by HSE06's shift. Tauc's line is fitted where α is 30,000 to 200,000 per cm, and no gap is given where it ends well below the cells' lowest transitions. The index is at 633 nm, from ε∞ in a finite field, with that spectrum's dispersion.", "check_against_measurements": {"summary": "Against measurements on dense films and bulk glasses of oxides and oxynitrides, this method's mean error, and its root-mean-square error in a change, were: density 1% low and 5% (45 cases); Young's modulus 18% low and 21% (29 cases); index 1% high and 3% (34 cases); dielectric constant κ 3% low and 37% (76 cases); Tauc gap 13% low and 23% (31 cases, and 1 with no value). Over amorphous materials of all sorts, they were 1% high and 2% for 50 bond lengths, and 1% high and 13% for 53 coordination numbers. No formation energy or thermal conductivity was compared.", "properties": {"density": {"bar": "met", "least_change_taken_as_resolved": "12%"}, "Young's modulus": {"bar": "missed, with an error in a change of 21% (23% among films), against a bar of 11% and 64% for predicting no change", "least_change_taken_as_resolved": "26%"}, "refractive index": {"bar": "missed, with an error in a change of 4.1% among films, against a bar of 3.5% and 19% for predicting no change", "least_change_taken_as_resolved": "7%"}, "dielectric constant κ": {"bar": "missed, with an error in a change of 37% (45% among films), against a bar of 15% and 90% for predicting no change", "least_change_taken_as_resolved": "57%"}, "Tauc gap": {"bar": "missed, with an error in a change of 23%, against a bar of 9% and 39% for predicting no change", "least_change_taken_as_resolved": "26%"}, "mean bond length": {"bar": "missed, with an error in a change of 2.7% among films, against a bar of 2% and 22% for predicting no change", "least_change_taken_as_resolved": "4%"}, "mean coordination number": {"bar": "missed, with an error in a change of 13% (15% among films), against a bar of 10% and 69% for predicting no change", "least_change_taken_as_resolved": "17%"}}}, "atoms_in_the_cell": {"Al": 32, "Mg": 9, "O": 57}, "density_g_per_cm3": 3.109, "youngs_modulus_gpa": 149.841, "mean_coordination": 4.61, "mean_bond_length_angstrom": 1.854, "formation_energy_ev_per_atom": -3.172, "bulk_modulus_gpa": 122.19, "shear_modulus_gpa": 57.826, "failures": [], "structure_from_the_learned_potential": {"cubic_cell_side_angstrom": 10.23, "positions_angstrom": {"Al": [[8.995, 3.882, 8.131], [4.221, 2.82, 5.029], [10.151, 9.431, 9.359], [8.042, 8.715, 7.209], [5.302, 3.754, 2.378], [9.217, 6.996, 5.256], [10.058, 4.727, 0.332], [3.512, 6.446, 8.565], [0.735, 5.833, 3.187], [8.119, 2.708, 0.689], [7.506, 2.345, 5.549], [9.487, 7.92, 1.904], [0.518, 6.695, 8.093], [4.652, 7.605, 6.119], [3.975, 1.745, 8.078], [9.958, 2.391, 3.165], [1.682, 2.918, 6.885], [5.427, 8.954, 1.891], [7.315, 5.636, 1.735], [4.527, 6.262, 1.113], [6.413, 5.974, 7.829], [5.579, 0.146, 4.426], [9.861, 4.251, 5.14], [0.637, 9.745, 3.298], [2.392, 5.547, 5.882], [8.188, 9.646, 4.262], [2.954, 0.772, 2.678], [2.401, 9.464, 8.618], [2.771, 3.728, 1.834], [7.07, 1.385, 8.355], [1.699, 7.238, 0.985], [0.437, 10.227, 6.465]], "Mg": [[4.788, 1.224, 0.468], [7.975, 0.053, 1.259], [3.027, 0.118, 5.578], [1.386, 2.219, 10.041], [6.587, 5.153, 4.889], [5.481, 9.111, 8.705], [5.721, 4.089, 9.658], [3.209, 7.767, 3.585], [7.394, 7.651, 10.211]], "O": [[7.105, 7.563, 8.286], [1.01, 8.663, 1.779], [2.362, 9.558, 3.829], [8.443, 4.453, 1.139], [2.496, 2.65, 8.427], [6.327, 5.0, 2.998], [4.721, 9.127, 5.284], [7.154, 0.716, 5.03], [1.165, 8.016, 9.223], [7.918, 8.307, 5.416], [4.135, 7.932, 7.836], [9.656, 7.374, 6.933], [0.116, 3.813, 6.85], [1.354, 3.967, 0.85], [8.998, 8.805, 0.224], [1.235, 0.314, 9.507], [3.895, 0.155, 8.94], [3.418, 6.756, 5.23], [6.52, 9.661, 3.081], [6.007, 3.267, 5.154], [3.822, 3.644, 3.382], [9.894, 5.457, 8.946], [0.332, 4.076, 3.355], [7.992, 2.428, 7.255], [9.898, 7.215, 3.609], [9.461, 9.794, 7.746], [9.571, 3.078, 9.665], [2.099, 6.01, 7.598], [2.874, 3.849, 5.877], [7.377, 4.639, 8.397], [1.325, 1.451, 6.064], [9.005, 2.706, 4.681], [4.091, 10.035, 1.72], [1.928, 9.372, 6.942], [5.922, 6.396, 6.187], [4.828, 5.357, 8.44], [8.802, 1.83, 2.014], [7.868, 7.232, 1.869], [8.486, 5.369, 5.237], [3.217, 6.868, 0.042], [1.1, 1.26, 2.927], [0.851, 5.68, 5.085], [2.306, 6.325, 2.512], [4.157, 1.591, 6.384], [7.718, 1.258, 9.951], [6.813, 10.034, 7.647], [0.157, 6.308, 1.247], [9.092, 9.523, 2.728], [9.94, 9.879, 4.913], [4.737, 7.441, 2.368], [3.074, 2.044, 1.309], [4.231, 1.245, 3.966], [4.205, 4.53, 1.105], [6.184, 9.166, 0.339], [6.158, 6.004, 0.405], [6.195, 2.806, 1.189], [5.472, 2.212, 8.871]]}}, "structure_relaxed_by_dft": {"cubic_cell_side_angstrom": 10.213, "positions_angstrom": {"Al": [[8.983, 3.876, 8.125], [4.206, 2.82, 5.026], [10.127, 9.422, 9.338], [8.021, 8.7, 7.187], [5.292, 3.726, 2.386], [9.204, 6.989, 5.244], [10.039, 4.718, 0.336], [3.504, 6.426, 8.551], [0.735, 5.826, 3.172], [8.108, 2.7, 0.692], [7.497, 2.346, 5.543], [9.474, 7.91, 1.895], [0.514, 6.684, 8.08], [4.649, 7.599, 6.106], [3.972, 1.738, 8.069], [9.944, 2.387, 3.163], [1.679, 2.915, 6.877], [5.425, 8.932, 1.89], [7.299, 5.627, 1.735], [4.513, 6.241, 1.131], [6.403, 5.955, 7.819], [5.572, 0.157, 4.42], [9.845, 4.249, 5.133], [0.632, 9.73, 3.287], [2.383, 5.543, 5.87], [8.172, 9.635, 4.248], [2.945, 0.764, 2.666], [2.398, 9.44, 8.601], [2.768, 3.713, 1.831], [7.057, 1.376, 8.338], [1.7, 7.234, 0.974], [0.434, 10.213, 6.45]], "Mg": [[4.784, 1.204, 0.466], [7.957, 0.053, 1.256], [3.016, 0.126, 5.562], [1.387, 2.212, 10.03], [6.568, 5.157, 4.872], [5.479, 9.082, 8.69], [5.697, 4.079, 9.647], [3.203, 7.758, 3.579], [7.386, 7.632, 10.195]], "O": [[7.087, 7.55, 8.274], [1.015, 8.66, 1.769], [2.352, 9.54, 3.826], [8.429, 4.447, 1.144], [2.494, 2.642, 8.415], [6.302, 4.994, 2.988], [4.712, 9.117, 5.27], [7.145, 0.723, 5.017], [1.165, 8.002, 9.207], [7.901, 8.294, 5.397], [4.124, 7.915, 7.822], [9.63, 7.362, 6.923], [0.115, 3.808, 6.844], [1.352, 3.962, 0.853], [8.984, 8.782, 0.222], [1.231, 0.319, 9.479], [3.892, 0.147, 8.929], [3.414, 6.749, 5.222], [6.511, 9.655, 3.071], [5.997, 3.265, 5.139], [3.803, 3.637, 3.381], [9.875, 5.449, 8.938], [0.332, 4.072, 3.349], [7.98, 2.425, 7.247], [9.889, 7.215, 3.601], [9.436, 9.783, 7.725], [9.56, 3.068, 9.654], [2.09, 5.997, 7.585], [2.865, 3.846, 5.866], [7.367, 4.625, 8.394], [1.327, 1.451, 6.049], [8.994, 2.706, 4.676], [4.083, 10.005, 1.717], [1.923, 9.354, 6.925], [5.915, 6.388, 6.18], [4.816, 5.335, 8.418], [8.789, 1.822, 2.017], [7.854, 7.222, 1.869], [8.466, 5.363, 5.22], [3.217, 6.854, 0.045], [1.106, 1.263, 2.913], [0.844, 5.679, 5.074], [2.309, 6.315, 2.503], [4.15, 1.587, 6.373], [7.712, 1.252, 9.931], [6.79, 10.015, 7.623], [0.159, 6.302, 1.246], [9.076, 9.509, 2.714], [9.922, 9.866, 4.899], [4.739, 7.423, 2.378], [3.075, 2.035, 1.297], [4.217, 1.244, 3.957], [4.204, 4.508, 1.103], [6.178, 9.15, 0.335], [6.14, 5.996, 0.404], [6.192, 2.793, 1.192], [5.466, 2.205, 8.863]]}}, "run_times": ["melt and quench on the learned potential PET-MAD-S 1.6 (with VASP's single points, to correct its pressure), 6 runs (98 atoms): 5,177 to 6,874 s each on 4 vCPUs (AMD EPYC).", "r²SCAN+rVV10 relaxation in VASP, 6 runs (98 atoms): 170 to 338 s each on 16 vCPUs (AMD EPYC, Intel Xeon).", "r²SCAN response to a field in VASP, 4 runs (98 atoms): 381 to 921 s each on 16 vCPUs (AMD EPYC, Intel Xeon).", "r²SCAN+rVV10 force constants in VASP, 4 runs (98 atoms): 360 to 636 s each on 16 vCPUs (AMD EPYC, Intel Xeon).", "r²SCAN+rVV10 elastic constants in VASP, 6 runs (98 atoms): 518 to 887 s each on 16 vCPUs (AMD EPYC, Intel Xeon).", "HSE06 levels in VASP, 4 runs (98 atoms): 91 to 111 s each on 16 vCPUs (AMD EPYC, Intel Xeon).", "r²SCAN optical spectrum in VASP, 4 runs (98 atoms): 332 to 434 s each on 16 vCPUs (AMD EPYC)."]}